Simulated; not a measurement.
{"formula": "AgSbS2", "space_group": "C2/c", "property": "electronic permittivity and Born charges", "method": {"name": "HSE06 perturbation theory, with the ions held, on the structure from r²SCAN", "program": "dft", "known_error": "In our tests of HSE06 on 19 crystals without moments, the electronic permittivity was typically 2% from the measured one, and at worst 35% too low."}, "notes": ["The indices and the reflectance, at normal incidence, hold well below the gap and above the vibrations, and the polarisability is by Clausius and Mossotti's relation. A single permittivity is a mean over directions, and the single index and the reflectance follow from the mean electronic permittivity. The principal indices are listed lowest first, and the birefringence is their spread.", "Tensors have x along a and y in the plane of a and b, and a Born tensor is that of the atom at its site's listed position, with a row for each direction of the field. An element's sites are numbered in the structure's order.", "The structure's stability wasn't tested in HSE06.", "The values leave out spin–orbit coupling.", "The remaining notes are on the crystal's structure and ground state.", "r²SCAN puts Cu's and Ag's filled d levels too high, so such a compound's gap is typically 0.6 to 1.1 eV too narrow, and can close."], "caution": "Some of these results are doubtful; see the notes after them.", "structure": {"cell": {"a": 12.797, "b": 4.626, "c": 13.273, "beta": 98.65}, "sites": [["Ag", "4a", 0, 0, 0], ["Ag", "4e", 0, 0.4914, 0.25], ["Sb", "8f", 0.2452, 0.0246, 0.8723], ["S", "8f", 0.1088, 0.3074, 0.4142], ["S", "8f", 0.1439, 0.1524, 0.699]], "relaxed_in": "r²SCAN", "starting_structure": "a calculated one from the Materials Project"}, "values": {"electronic_permittivity": 7.54, "refractive_index": 2.75, "principal_refractive_indices": [2.639, 2.668, 2.921], "birefringence": 0.282, "reflectance_below_the_gap": 0.217, "electronic_polarisability_Å3_per_formula_unit": 15.9, "electronic_permittivity_tensor": [[6.96, 0, -0.07], [0, 7.12, 0], [-0.07, 0, 8.53]], "born_charges_e": [{"site": "Ag1", "mean": 0.88, "tensor": [[0.9, -0.26, 0.16], [-0.28, 0.58, 0.04], [0.01, 0.14, 1.14]]}, {"site": "Ag2", "mean": 1.16, "tensor": [[1.41, 0, 0.22], [0, 1.04, 0], [0.25, 0, 1.02]]}, {"site": "Sb", "mean": 3.08, "tensor": [[2.42, 0.02, -0.42], [-0.51, 3.14, -1.02], [-0.52, -0.7, 3.68]]}, {"site": "S1", "mean": -2.02, "tensor": [[-2.09, 0.59, 0.06], [0.42, -1.8, -0.23], [0.28, -0.68, -2.17]]}, {"site": "S2", "mean": -2.08, "tensor": [[-1.49, -0.18, 0.18], [0.13, -2.16, 1.12], [0.11, 0.79, -2.59]]}]}, "measured": ["Measured: size of the birefringence 0.45 (miargyrite, at 589 nm)."], "ground_state": {"method": "r²SCAN", "program": "dft", "energy_above_hull_meV_per_atom": 0, "magnetic_order": "none"}, "notes_on_the_results": {"notes": ["Those differ slightly, which adds to the error of any difference between the runs, and can by itself fail a check.", "The field's first k-mesh was too coarse, so HSE06's response is from a finer one.", "The remaining notes are on the crystal's structure and ground state.", "The crystal's relaxation began in space group Cc with 16 atoms in the primitive cell, and ended within 0.03 Å of the higher symmetry of space group C2/c.", "Learned potentials relaxed some other structures of this formula and put them higher, and DFT didn't calculate them, so one may still be lower."]}, "run_times": {"this_property": ["HSE06 single point (16 atoms, 15 k-points): 23 s on 16 vCPUs (AMD EPYC).", "HSE06 DFPT permittivity and Born charges with their ground state (16 atoms, 15 k-points): 13 min on 32 vCPUs (Intel Xeon).", "r²SCAN DFPT permittivity and Born charges with their ground state (16 atoms, 15 k-points): 72 s on 16 vCPUs (AMD EPYC).", "r²SCAN DFPT permittivity and Born charges with their ground state (16 atoms, 40 k-points, further k-points of its own for the field's response): 44 s on 16 vCPUs (AMD EPYC).", "HSE06 DFPT permittivity and Born charges with their ground state (16 atoms, 60 k-points, further k-points of its own for the field's response): 3.3 min on 32 vCPUs (AMD EPYC).", "Together these used 9.3 vCPU-hours."]}}